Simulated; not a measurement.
{"formula": "Sr2P4O12·6H2O", "space_group": "P-1", "property": "Seebeck coefficient against doping and temperature", "of": {"carriers": "holes"}, "method": {"name": "Boltzmann equation at a constant relaxation time, on r²SCAN's bands with spin–orbit coupling", "program": "The DFT code and BoltzTraP2 26.3.1", "known_error": "In our only tests with gaps over 1 eV in r²SCAN, on three oxides and TiCoSb, whose gaps reach 2.2 eV, it fell short of all 14 measured coefficients, typically by a third."}, "notes": ["BoltzTraP2 interpolated the bands from 149 k-points that symmetry leaves distinct, and misses further points near the edges by about 1 meV.", "Each mass is that of one parabolic band with as many holes and the same conductivity or Seebeck coefficient.", "The values without an axis are for grains of all orientations side by side. In so low a symmetry the axes are the conductivity's principal ones, which are found anew at each doping and temperature.", "While one sign of carrier conducts, the coefficient depends on how the relaxation time changes with energy, and not on its length. The second set of values has scattering in proportion to the density of states, which in doped crystals missed measurements by more, nearly always falling short, and sometimes had the wrong sign.", "Doping only moves the Fermi level in the static crystal's bands, which is crude at 10²¹ per cm³. Phonon drag and polarons are left out, and whether the crystal can be so doped or so heated isn't calculated.", "The remaining notes are on the crystal's structure and ground state.", "A real form can lie above another if it is made at high pressure or temperature. DFT can also misrank two forms, as r²SCAN puts rutile above anatase, and hcp Co above bcc.", "The gap in r²SCAN is typically 20 to 30% too narrow, by our tests."], "caution": "Some of these results are doubtful; see the notes after them.", "structure": {"cell": {"a": 6.619, "b": 7.335, "c": 8.575, "alpha": 102.09, "beta": 109.91, "gamma": 95.34}, "sites": [["Sr", "2i", 0.096, 0.254, 0.1912], ["H", "2i", 0.2308, 0.5107, 0.7409], ["H", "2i", 0.2518, 0.4664, 0.913], ["H", "2i", 0.3411, 0.3264, 0.5716], ["H", "2i", 0.2824, 0.1441, 0.8973], ["H", "2i", 0.3432, 0.5317, 0.5556], ["H", "2i", 0.4772, 0.2958, 0.0415], ["P", "2i", 0.2593, 0.8037, 0.2608], ["P", "2i", 0.3435, 0.9077, 0.6263], ["O", "2i", 0.1393, 0.8974, 0.1274], ["O", "2i", 0.195, 0.9169, 0.7227], ["O", "2i", 0.2018, 0.8875, 0.4274], ["O", "2i", 0.2426, 0.5713, 0.8577], ["O", "2i", 0.2442, 0.4127, 0.5332], ["O", "2i", 0.2354, 0.5951, 0.2239], ["O", "2i", 0.3177, 0.2591, 0.9897], ["O", "2i", 0.4813, 0.1193, 0.6759], ["O", "2i", 0.4946, 0.7677, 0.6383]], "relaxed_in": "r²SCAN", "starting_structure": "a measured one from the Crystallography Open Database"}, "values": {"net_doping_per_cm3": [1e+18, 1e+19, 1e+20, 1e+21], "seebeck_coefficient_microvolt_per_K": {"300 K": [704, 506, 309, 121], "600 K": [780, 582, 384, 188], "900 K": [823, 625, 427, 230]}, "seebeck_coefficient_with_scattering_by_density_of_states_microvolt_per_K": {"300 K": [644, 446, 249, 65], "600 K": [735, 537, 339, 146], "900 K": [786, 588, 390, 194]}, "seebeck_coefficient_by_axis_microvolt_per_K": {"best conducting": {"300 K": [710, 511, 314, 127], "600 K": [783, 585, 387, 191], "900 K": [821, 623, 424, 227]}, "second": {"300 K": [697, 499, 301, 108], "600 K": [761, 563, 364, 166], "900 K": [802, 604, 405, 207]}, "third": {"300 K": [704, 506, 310, 131], "600 K": [813, 615, 417, 228], "900 K": [869, 670, 472, 278]}}, "conductivity_over_relaxation_time_1e18_per_ohm_m_s": {"300 K": [0.0027, 0.027, 0.26, 1.9], "600 K": [0.0013, 0.013, 0.13, 1.1], "900 K": [0.00085, 0.0085, 0.084, 0.76]}, "conductivity_over_relaxation_time_by_axis_1e18_per_ohm_m_s": {"best conducting": {"300 K": [0.0042, 0.042, 0.41, 3.1], "600 K": [0.0021, 0.021, 0.21, 1.8], "900 K": [0.0014, 0.014, 0.14, 1.3]}, "second": {"300 K": [0.0029, 0.029, 0.28, 2.0], "600 K": [0.0012, 0.012, 0.12, 1.0], "900 K": [0.00074, 0.0074, 0.073, 0.64]}, "third": {"300 K": [0.00096, 0.0096, 0.092, 0.67], "600 K": [0.00052, 0.0052, 0.051, 0.46], "900 K": [0.00041, 0.0041, 0.041, 0.39]}}, "fermi_level_below_the_valence_band_top_eV": {"300 K": [-0.16, -0.1, -0.04, 0.03], "600 K": [-0.39, -0.27, -0.15, -0.02], "900 K": [-0.63, -0.45, -0.27, -0.09]}, "conductivity_mass_in_electron_masses": {"300 K": [10, 10, 11, 15], "600 K": [22, 22, 22, 26], "900 K": [33, 33, 34, 37]}, "seebeck_mass_in_electron_masses": {"300 K": [5.1, 5.1, 5.1, 4.6], "600 K": [4.6, 4.6, 4.6, 4.3], "900 K": [4.3, 4.3, 4.3, 4.1]}, "highest_power_factor_over_relaxation_time_1e10_W_per_m_K2_s": {"300 K": 3.5, "600 K": 3.9, "900 K": 4.0}, "doping_at_that_power_factor_per_cm3": {"300 K": 4e+20, "600 K": 9e+20, "900 K": 1e+21}, "seebeck_coefficient_at_that_power_factor_microvolt_per_K": {"300 K": 191, "600 K": 195, "900 K": 230}, "gap_of_these_bands_eV": 6.18}, "ground_state": {"method": "r²SCAN", "program": "dft", "energy_above_hull_meV_per_atom": 25, "magnetic_order": "none"}, "notes_on_the_results": {"notes": ["The holes are so heavy that they may hop rather than move in bands, which the calculation assumes.", "The bands have a gap of 6.18 eV, against a gap of 6.18 eV without spin–orbit coupling.", "Within 0.3 eV of their top, the valence bands have maxima at the zone-boundary point k = (0.5, −0.5, 0) (one valley), at the zone-boundary point k = (0.5, 0, 0) (one valley, 0.11 eV lower), at a point near k = (−0.18, 0.37, 0.19) (2 valleys, 0.19 eV lower) and at the zone-boundary point k = (0, 0, 0.5) (one valley, 0.24 eV lower). Here k is in the reciprocal axes of the conventional cell. Valleys with a barrier of under 15 meV between them count as one.", "The highest power factor is sought among the dopings of 10¹⁷ to 10²¹ per cm³ that give the coefficient the carriers' own sign, and leave the Fermi level within 0.5 eV of the gap. At 900 K it is still rising at one of those limits.", "The remaining notes are on the crystal's structure and ground state.", "The crystal lies 25 meV per atom above another structure of this formula, one built by analogy with a form of CaH₆P₂O₉, in space group P-1 too but with its atoms arranged differently."]}, "run_times": {"this_property": ["r²SCAN+SOC single point with band energies, 3 runs (36 atoms, 36 k-points): from 25 s (bands at 20 k-points) to 77 s (bands at 111 k-points) on 16 vCPUs, summing to 2.8 min.", "BoltzTraP2, band interpolation and Boltzmann transport (36 atoms, 18 bands, 149 irreducible k-points): 6 s on 4 vCPUs (AMD EPYC).", "BoltzTraP2, band interpolation and search for valleys (36 atoms, 18 bands, 149 irreducible k-points): 4 s on 4 vCPUs (AMD EPYC).", "Together these used 46 vCPU-minutes."]}}